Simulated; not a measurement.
{"formula": "NiCo4S8", "space_group": "F-43m", "property": "altermagnetism and spin splitting", "method": {"name": "r²SCAN", "program": "dft", "known_error": "Its classing of a given order agreed with a second analysis for all 137 antiferromagnets in our tests, so it is as sure as the calculated order and structure."}, "notes": ["In the calculated order, spins are opposed in half of the Ni–Ni pairs at 6.59 Å and in all at 9.32 Å. The real crystal's pattern can be another.", "The remaining notes are on the crystal's structure and ground state.", "Without a U, r²SCAN can turn an insulating sulfide or selenide with moments into a metal, as r²SCAN did GaV₄S₈ in our tests, though most such metals had no gap in HSE06 either."], "caution": "The crystal's structure or ground state is in some doubt; see the notes after the results.", "structure": {"cell": {"a": 9.316}, "sites": [["Ni", "4a", 0, 0, 0], ["Co", "16e", 0.3782, 0.3782, 0.3782], ["S", "16e", 0.134, 0.134, 0.134], ["S", "16e", 0.6146, 0.6146, 0.6146]], "relaxed_in": "r²SCAN", "starting_structure": "a calculated one from the Alexandria database"}, "values": {"is_altermagnet": false, "largest_spin_moment_within_a_sphere_μB": 0.52}, "ground_state": {"method": "r²SCAN", "program": "dft", "energy_above_hull_meV_per_atom": 52, "magnetic_order": "antiferromagnetic", "kind_of_order_is_decided_in_this_method": false}, "notes_on_the_results": {"notes": ["It isn't an altermagnet, since a translation takes one spin's atoms to the other's, which makes the two spins' bands the same at every k-point. None of the orders that were searched is one.", "The remaining notes are on the crystal's structure and ground state.", "The magnetic order is undecided, since the lowest states are too close to rank with confidence. Only some starts reach its moments, and DFT often gives such a metal moments that the real one lacks, so this one's may not be real."]}}